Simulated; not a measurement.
{"step": "AlHCl* → AlH* + Cl*", "face": "Al₃Sc(111)", "about": "Part of a network of reactions for the thermal atomic layer deposition of Al3Sc on itself. The slab was cut from the crystal at rev-vdW-DF2's lattice (a = 4.094 Å), and is 7.3 Å thick, with its lowest 50% of atoms held and Al and Sc outermost. In rev-vdW-DF2 it had the lowest surface energy of 9 endings of 5 low-index faces that aren't polar, each in its smallest cell, at chemical potentials midway between those of the film's equilibria with its two neighbouring solids. In rev-vdW-DF2's tests of this slab with Cl, CO and an adatom, a finer k-mesh than the energies' moved an energy of adsorption by up to 0.03 eV (2.3%), a wider cell (where the site was the same) by 0.04 eV (2.8%), and more held layers by 0.11 eV (7.6%), where the percentages are of those energies' mean size.", "method": "Plane-wave PAW DFT in our DFT code. rev-vdW-DF2 made the structures and vibrations, from starts that learned potentials proposed, and r²SCAN+rVV10, optB88-vdW and RPBE are single points on those structures. optB88-vdW is close kin to rev-vdW-DF2, so their agreement shows little, and RPBE has no dispersion, so it binds large fragments too weakly. A star marks what is adsorbed. Each fragment is alone in its cell on a clean face, where a film that grows is crowded and rough. Energies are electronic, with no zero-point energy unless they say so. The slab is Al48Sc16, with its lowest 32 atoms held, in a cell of 1.16 nm² by 22.5 Å, with a dipole correction. Its k-mesh is 2×2 shifted for structures and 3×3 shifted for energies, which are extrapolated from a Gaussian smearing of 0.2 eV. Each energy had a search for lower electronic states. rev-vdW-DF2's also tested for a magnet, and the other methods have spin only where it found one. Wavenumbers are with the slab held still, so by the reduced mass the stretch of a bond to one of its atoms is too low, by up to about half where that atom is much the lighter. Reactants and products are each at their lowest found, and apart, from runs that aren't among those timed here. Atoms count as bonded within 1.22 times the sum of their covalent radii plus 0.1 Å, and hollows of different stacking aren't told apart.", "search": "The learned potential PET-MAD began 18 scans and 40 guesses with the bonds half made, and refined the lowest, which it also tried at 24 other places. Another learned potential climbed from 32 copies of the lowest tops. DFT tried 3 of the lowest paths, and a lower one may exist. Moves between sites and conformers are taken to be faster than the step. One calculator jumped between all these structures, which is the likely cause of any warning on its trajectory's energy.", "known_errors": ["Against 15 barriers of small molecules on Ru, Rh, Ir and NiAl, derived from measurements (three are those of functionals that match molecular beams, one of them RPBE), the mean absolute error was 0.41 eV (46% of the mean size) in rev-vdW-DF2, 0.50 (55%) in r²SCAN+rVV10, 0.35 (39%) in optB88-vdW and 0.16 (18%) in RPBE. On average rev-vdW-DF2 put the 7 from the gas 0.56 eV (77%) too low, the 5 splittings on the surface 0.29 eV (31%) too low and the 3 recombinations 0.28 eV (22%) too high. In rev-vdW-DF2, 29 differences between them of over 0.2 eV (0.87 on average) were 58% off, and 86% had the right sign. So rev-vdW-DF2 missed our pass mark (0.2 eV and 25%, with differences under 50% off and 85% right in sign). RPBE met it. Trends between faces are barely tested. No measured case had a halogen, a precursor or a large ligand, or was on Mo or a silicide.", "In all 26 whole reactions that were checked against tabulated enthalpies (of metal halides, carbonyls and RuO₄), all four methods put the way from the gaseous precursor to the film too far uphill, by a mean 1.6 to 1.9 eV a molecule (47% to 57% of the mean size). Their spread doesn't show this error, and how it's shared among the steps is unknown.", "A random 162 steps were searched again on PET-MAD alone, about three times as hard and from another seed. In rev-vdW-DF2 its top was over 0.1 eV lower (about 14% of a typical barrier) in 24, and that much higher in 11. Only 10 of the lower ones were converged saddles that lead to the products, and those were at most 0.5 eV lower.", "As a test of the program alone, VASP made r²SCAN+rVV10 single points on the same structures for 1099 steps of smaller fragments without spin. Its barriers differed from our DFT code's by a mean 0.004 eV (0.6% of their mean size), and by at most 0.03."], "outcome": "The top is a saddle that was converged on DFT's forces, with a negative curvature along its mode. DFT relaxations from its two sides gave the structures before and after it. Those could stop at 0.05 eV/Å, so either may be a shelf and no true minimum.", "top_above_the_reactants_eV": {"rev-vdW-DF2": 0.3, "r²SCAN+rVV10": 0.3, "optB88-vdW": 0.29, "RPBE": 0.35, "range": "0.06 eV, 19% of their mean size (0.01 eV without RPBE)"}, "reaction_energy_eV": {"rev-vdW-DF2": 0.06, "r²SCAN+rVV10": 0.01, "optB88-vdW": 0.06, "RPBE": 0.22, "range": "0.21 eV, of values near zero (0.05 eV without RPBE)", "signs": "too near zero to tell"}, "rates": {"about": "By transition-state theory, at kT/h over the highest in free energy of the top and the two sides, with no tunnelling, diffusion or count of equivalent paths. Where two fragments meet, a constant is per site, and is to be multiplied by both coverages. The adsorbate's atoms vibrate harmonically on a rigid slab, with imaginary modes and those under 50 cm⁻¹ raised to that, which understates the entropy of what is loosely bound.", "°C": [200, 300, 400], "forward": {"rev-vdW-DF2_zero_point_change_to_the_top_eV": -0.04, "rev-vdW-DF2_prefactor_over_the_top_at_300_°C_per_s": "4.1e+12", "log10_rate_constant_per_s": {"rev-vdW-DF2": [9.8, 10.3, 10.7], "r²SCAN+rVV10": [9.8, 10.3, 10.7], "optB88-vdW": [9.9, 10.4, 10.8], "RPBE": [9.2, 9.9, 10.3], "range": [0.7, 0.5, 0.5], "range_without_RPBE": [0.1, 0.1, 0.1]}}, "backward": {"rev-vdW-DF2_zero_point_change_to_the_top_eV": -0.01, "rev-vdW-DF2_prefactor_over_the_top_at_300_°C_per_s": "5.0e+12", "log10_rate_constant_per_s": {"rev-vdW-DF2": [10.3, 10.7, 11.0], "r²SCAN+rVV10": [9.7, 10.3, 10.6], "optB88-vdW": [10.4, 10.8, 11.1], "RPBE": [11.4, 11.6, 11.8], "range": [1.7, 1.3, 1.2], "range_without_RPBE": [0.7, 0.5, 0.5]}}}, "in_rev-vdW-DF2": {"apart": {"AlHCl*": "Al to 2 Al and 1 Sc; H to 1 Sc", "AlH*": "Al to 3 Al", "Cl*": "Cl to 1 Al and 1 Sc"}, "along_the_path": {"before": {"eV_against_the_top_on_the_structures_mesh": -0.24, "parting_Al1–Cl2_Å": 2.27, "bonded": "Al to 2 Al and 1 Sc; Cl to 1 Sc"}, "top": {"eV_against_the_top_on_the_structures_mesh": 0.0, "parting_Al1–Cl2_Å": 3.15, "bonded": "Al to 3 Al and 1 Sc; Cl to 1 Sc"}, "after": {"eV_against_the_top_on_the_structures_mesh": -0.19, "parting_Al1–Cl2_Å": 4.48, "bonded": "Al to 3 Al; Cl to 2 Al and 1 Sc"}}, "at_the_top": {"bonds_to_the_slab_Å": {"Al1–Al(s)": [2.58, 2.59, 2.75], "Al1–Sc(s)": [3.41], "Cl2–Sc(s)": [2.36]}, "own_bonds_Å": {"Al1–H3": 1.59}, "bader_charge_e": "not given, as its basins were doubtful", "work_function_eV": {"clean": 4.43, "with_it": 4.93}, "d_band_centre_of_the_bonded_atoms_when_clean_eV": 1.95, "largest_move_of_a_slab_atom_Å": 0.37, "wavenumbers_cm-1": "48i 39 83 166 250 264 354 424 1851", "structure_Å": "Al1 0.00 0.00 1.77; Cl2 -2.67 -1.49 2.54; H3 0.21 0.13 3.34; Sc(s) -2.61 -1.50 0.17; Al(s) 0.27 -1.68 -0.17; Al(s) -1.32 1.10 -0.17; Al(s) 1.77 1.04 -0.06"}}, "run_times": ["a search for a fragment's poses with the learned potential PET-MAD (67 atoms): 131 s on 16 vCPUs (AMD EPYC).", "a search for a step's saddles with the learned potential PET-MAD (67 atoms): 528 s on 16 vCPUs (Intel Xeon).", "rev-vdW-DF2 search for a saddle and its ends in our DFT code, with the learned potential PET-MAD choosing the steps, 2 runs (67 atoms): 281 to 421 s each on 16 vCPUs (AMD EPYC).", "rev-vdW-DF2 relaxation of a slab in our DFT code (64 atoms): 17 s on 16 vCPUs (AMD EPYC).", "rev-vdW-DF2 single point on a slab in our DFT code, with a search for lower electronic states, 3 runs (64 to 67 atoms): 12 to 193 s each on 16 vCPUs (AMD EPYC).", "r²SCAN+rVV10 single point on a slab in our DFT code, with a search for lower electronic states, 2 runs (64 to 67 atoms): 69 to 80 s each on 16 vCPUs (AMD EPYC).", "optB88-vdW single point on a slab in our DFT code, with a search for lower electronic states, 2 runs (64 to 67 atoms): 29 to 33 s each on 16 vCPUs (AMD EPYC).", "RPBE single point on a slab in our DFT code, with a search for lower electronic states, 2 runs (64 to 67 atoms): 24 to 25 s each on 16 vCPUs (AMD EPYC).", "searches for saddles and their ends with a learned potential, and not DFT (67 atoms): 19 s on one shared H100.", "rev-vdW-DF2 force constants of an adsorbate by finite differences in our DFT code (67 atoms): 211 s on 16 vCPUs (AMD EPYC)."]}